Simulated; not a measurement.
{"step": "Ir(CH2CHCHCH2)(Cp)* + O* → Ir(CH2CHCHCH2)* + cyclo[CH(O)CHCHCHCH]*", "covered_by": "O*, 14 in the cell, or 7.7 a nm²", "abbreviations": {"Cp": "cyclopentadienyl, C5H5"}, "face": "Ir(211)", "about": "Part of a network of reactions for the thermal atomic layer deposition of Ir on itself. The slab was cut from the crystal at rev-vdW-DF2's lattice (a = 3.859 Å), and is 8.5 Å thick, with its lowest 50% of atoms held. It has (111) terraces three atoms wide, between (100) steps. In rev-vdW-DF2's tests of this slab with Cl, CO and an adatom, a finer k-mesh than the energies' moved an energy of adsorption by up to 0.008 eV (0.4%), a wider cell (where the site was the same) by 0.009 eV (0.5%), and more held layers by 0.02 eV (1.2%), where the percentages are of those energies' mean size.", "method": "Plane-wave PAW DFT in our DFT code. rev-vdW-DF2 made the structures and vibrations, from starts that learned potentials proposed, and r²SCAN+rVV10, optB88-vdW and RPBE are single points on those structures. optB88-vdW is close kin to rev-vdW-DF2, so their agreement shows little. RPBE has no dispersion, so it binds large fragments too weakly, to the slab and to each other. A star marks what is adsorbed. Energies are electronic, with no zero-point energy unless they say so. PET-MAD ran with D3 dispersion. The slab is Ir120, with its lowest 60 atoms held, in a cell of 1.82 nm² by 30 Å, with a dipole correction. Its k-mesh is 2×2 shifted for structures and 2×2 shifted for energies, which are extrapolated from a Gaussian smearing of 0.2 eV. Each energy had a search for lower electronic states. rev-vdW-DF2's also tested for a magnet, and the other methods have spin only where it found one. In a bond or a structure the slab's atoms are marked (s) and the layer's (l), and z is from the slab's highest atom under the layer alone. Atoms count as bonded within 1.22 times the sum of their covalent radii plus 0.1 Å, and hollows of different stacking aren't told apart. Wavenumbers are with the slab held still, so by the reduced mass the stretch of a bond to one of its atoms is too low, by up to about half where that atom is much the lighter. The layer is held still too, so the stretch of a heavy atom's bond to one of its light atoms can be several times too low. The layer's copies are spectators, and whatever the equation names is added to them. Every structure has that same count, which stay whole on the slab but are arranged anew, and its energy is taken against the layer alone, as its own search arranged it, which needn't be the lowest way. What is added can squeeze the spectators into the rest of a small cell, which can cost more than on a wide face at this coverage. Only a metal atom that is added, bare or in a complex, may bond to spectators, and not if one of its ligands is their like. Any other bond to one counts as another species, and so as another step. Whether such a layer would form, or last at a process's temperature, isn't tested here. Each reactant and product is at its lowest found, in a cell of its own with the whole layer. But Ir(CH2CHCHCH2)(Cp)* was sought by landing the free molecule, so a lower form may lie behind a barrier. A path may pass through such a form, and the values still count from the given one.", "the_layer_alone_in_rev-vdW-DF2": {"copies_by_their_bonds": {"O to 2 Ir": 10, "O to 3 Ir": 4}}, "search": "The learned potential PET-MAD began 64 scans, tried tops in 176 further arrangements of the spectators, and refined the lowest. DFT tried 3 of its lowest paths, and a lower one may exist. Moves between sites, of the spectators too, are taken to be faster than the step.", "known_errors": ["Against 15 barriers of small molecules on Ru, Rh, Ir and NiAl, derived from measurements (three are those of functionals that match molecular beams, one of them RPBE), the mean absolute error was 0.41 eV (46% of the mean size) in rev-vdW-DF2, 0.50 (55%) in r²SCAN+rVV10, 0.35 (39%) in optB88-vdW and 0.16 (18%) in RPBE. On average rev-vdW-DF2 put the 7 from the gas 0.56 eV (77%) too low, the 5 splittings on the surface 0.29 eV (31%) too low and the 3 recombinations 0.28 eV (22%) too high. In rev-vdW-DF2, 29 differences between them of over 0.2 eV (0.87 on average) were 58% off, and 86% had the right sign. So rev-vdW-DF2 missed our pass mark (0.2 eV and 25%, with differences under 50% off and 85% right in sign). RPBE met it. Trends between faces are barely tested. No measured case had a halogen, a precursor or a large ligand, or was on Mo or a silicide.", "In all 26 whole reactions that were checked against tabulated enthalpies (of metal halides, carbonyls and RuO₄), all four methods put the way from the gaseous precursor to the film too far uphill, by a mean 1.6 to 1.9 eV a molecule (47% to 57% of the mean size). Their spread doesn't show this error, and how it's shared among the steps is unknown.", "That check is of clean faces. Among spectators only two values were checked, water's binding among O on Ru and CO's barrier to burning among O on Rh (with 0.44 of a layer, against the measured 0.5), and the mean absolute error was 0.18 eV (20% of the mean size) in rev-vdW-DF2, 0.33 (37%) in r²SCAN+rVV10, 0.18 (21%) in optB88-vdW and 0.27 (30%) in RPBE. These are too few for a pass.", "A lower arrangement may exist. A fragment that is no step's reactant has seldom had such a start.", "Of 161 random states and tops on covered faces, a search twice as long from another seed found one lower by over 0.1 eV for 29 (18%), by 1.12 eV at most, and only a higher one for 25. It found one for 1 of the 2 that had none.", "In 14 random cases with no spin in the narrower cells, VASP's r²SCAN+rVV10 gave the saddles' heights over their two ends within 0.008 eV of this program's on average (1.0% of their mean size), and 0.04 eV at worst."], "outcome": "On the lowest proposed path DFT couldn't converge this step's saddle, so the barrier is only an estimate, which may be too high or too low. The top is no stationary point: DFT relaxed it with its reacting coordinates held where PET-MAD's path was highest, and with springs on any other bond within the adsorbate that was about to part. ", "in_rev-vdW-DF2": {"apart": {"Ir(CH2CHCHCH2)(Cp)*": "Ir to 3 Ir; C to 1 Ir (×2)", "O*": "O to 3 Ir"}, "at_the_top": {"bonds_to_the_slab_Å": {"Ir1–Ir(s)": [2.49, 2.54, 2.61], "C2–Ir(s)": [2.13], "C9–Ir(s)": [2.14], "O22–Ir(s)": [2.12, 2.24]}, "own_bonds_Å": {"Ir1–C5": 2.13, "C2–C5": 1.49, "Ir1–C7": 2.14, "C5–C7": 1.44, "C7–C9": 1.49, "C12–C14": 1.35, "C14–C16": 1.47, "C16–C18": 1.35, "C12–C20": 1.51, "C18–C20": 1.51, "C20–O22": 1.43}, "bader_charge_e": -0.16, "bader_charges_e": {"Ir1": 0.17, "C2": -0.12, "C5": -0.07, "C7": -0.07, "C9": -0.12, "C12": -0.04, "C14": -0.03, "C16": -0.03, "C18": -0.05, "C20": 0.45, "O22": -0.93}, "work_function_eV": {"the_layer_alone": 6.82, "with_it": 5.5}, "wavenumbers_cm-1": "13 46 67 76 82 114 118 140 147 180 181 183 274 298 399 403 437 487 509 552 555 575 674 694 703 729 780 811 816 866 874 899 921 930 953 996 1000 1003 1029 1044 1050 1075 1094 1122 1156 1194 1222 1267 1321 1344 1383 1391 1401 1490 1577 2856 2947 2949 3007 3020 3028 3038 3107 3119 3145 3149", "to_the_nearest_spectators_Å": ["H19–O(l) 2.27", "H13–O(l) 2.47", "H10–O(l) 2.61"]}}, "notes": ["Some of the clean face's values are from a cell of another width.", "The clean face's top is no saddle.", "The two faces' tops are bound in unlike ways, so their difference includes a change of path."], "notes_on_the_results": {"doubts": ["Another path has a saddle in rev-vdW-DF2, at +1.06 eV from this top."]}, "run_times": ["a search for a fragment's layers with the learned potential PET-MAD (158 atoms): 4,424 s on 16 vCPUs (AMD EPYC).", "anneals by molecular dynamics, and relaxations with a learned potential, and not DFT (134 atoms): 85 s on one shared H100.", "relaxations with a learned potential, and not DFT (134 atoms): 1 s on one shared H100.", "rev-vdW-DF2 relaxation of a slab in our DFT code, 4 runs (134 atoms): 183 to 268 s each on 16 vCPUs (AMD EPYC, Intel Xeon).", "rev-vdW-DF2 single point on a slab in our DFT code, with a search for lower electronic states, 3 runs (134 atoms): 190 to 1,810 s each on 16 vCPUs (AMD EPYC, Intel Xeon).", "a search for a fragment's poses with the learned potential PET-MAD (141 atoms): 1,799 s on 16 vCPUs (AMD EPYC).", "a search for a step's saddles with the learned potential PET-MAD, 2 runs (142 to 156 atoms): 7,222 to 10,783 s each on 16 vCPUs (AMD EPYC, Intel Xeon).", "a search for a fragment's poses among spectators with the learned potential PET-MAD (155 atoms): 1,572 s on 16 vCPUs (Intel Xeon).", "rev-vdW-DF2 search for a saddle and its ends in our DFT code, with the learned potential PET-MAD choosing the steps (156 atoms): 4,398 s on 16 vCPUs (AMD EPYC).", "r²SCAN+rVV10 single point on a slab in our DFT code, with a search for lower electronic states, 2 runs (134 to 156 atoms): 347 to 558 s each on 16 vCPUs (AMD EPYC, Intel Xeon).", "optB88-vdW single point on a slab in our DFT code, with a search for lower electronic states, 2 runs (134 to 156 atoms): 134 to 206 s each on 16 vCPUs (AMD EPYC).", "RPBE single point on a slab in our DFT code, with a search for lower electronic states, 2 runs (134 to 156 atoms): 120 to 181 s each on 16 vCPUs (AMD EPYC, Intel Xeon).", "a run of our DFT code that needed more memory (156 atoms): 465 s on 16 vCPUs (Intel Xeon).", "rev-vdW-DF2 single point on a slab in our DFT code, with a search for lower electronic states (156 atoms): 325 s on 32 vCPUs (AMD EPYC).", "rev-vdW-DF2 force constants of an adsorbate by finite differences in our DFT code, 4 runs (156 atoms): 1,682 to 4,093 s each on 16 vCPUs (AMD EPYC, Intel Xeon)."]}